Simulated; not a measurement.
{"formula": "PdSnS4", "space_group": "P2/m", "property": "one free layer's structure and bands, and the energy to peel it off the crystal", "method": {"name": "r²SCAN+rVV10, with HSE06 for the gap that is marked so", "program": "dft", "known_error": "In our tests its exfoliation energies lay within the wide scatter of measurements for three crystals and 35% under the one measurement for a fourth, the gaps of 11 monolayers were on average a fifth narrower than tunnelling spectra give on a substrate (which itself narrows them), and the ionisation energies of three dichalcogenides were within 0.15 eV of the usual values on a substrate, so that with the narrow gaps their affinities came out 0.4 to 0.6 eV too large, while wide-gap BN's ionisation energy was 1.5 eV too small. Those tests were all without HSE06."}, "notes": ["The layer's other figures leave out spin–orbit coupling.", "The shortest contact between the crystal's layers is S–S.", "The layer was relaxed with about 14 Å of vacuum between its images, keeping its symmetry, and wasn't tested for distortions or unstable vibrations. Its cell is converged to about 0.3% by its stress, with any steps made between relaxations in fixed cells.", "The space group and the ground state are the bulk crystal's, as are the sizes of the errors in the later notes, though their warnings about the method hold for the layer too."], "caution": "Some of these results are doubtful; see the notes after them.", "structure": {"free_layer": {"layer_group_in_its_standard_setting": "p2/m11", "cell": {"a": 3.587, "b": 6.173, "gamma": 90.0}, "columns": ["element", "x", "y", "height_Å"], "atoms": [["Pd", 0.0, 0.0, 0.0], ["Sn", 0.5, 0.5, 0.0], ["S", 0.0, 0.6846, -1.412], ["S", 0.5, 0.1471, -1.315], ["S", 0.5, 0.8529, 1.315], ["S", 0.0, 0.3154, 1.412]], "relaxed_in": "r²SCAN+rVV10"}, "bulk_crystal": {"cell": {"a": 6.196, "b": 3.61, "c": 5.529, "beta": 90.85}, "sites": [["Pd", "1a", 0, 0, 0], ["Sn", "1e", 0.5, 0.5, 0], ["S", "2m", 0.3192, 0, 0.2558], ["S", "2n", 0.1452, 0.5, 0.7654]], "relaxed_in": "r²SCAN+rVV10", "starting_structure": "a calculated one from the Open Quantum Materials Database"}}, "values": {"exfoliation_energy_meV_per_Å2": 20.0, "exfoliation_energy_meV_per_atom": 74, "exfoliation_energy_from_a_better_stacking_meV_per_Å2": 21.3, "layer_band_gap_eV": 1.01, "layer_gap_is_direct": false, "layer_least_direct_gap_eV": 1.33, "layer_valence_top_at": "Γ", "layer_conduction_bottom_at": "a point 0.5 of the way from Γ to S", "layer_band_gap_hse06_eV": 1.66, "layer_band_gap_with_spin_orbit_eV": 1.01, "layer_ionisation_energy_eV": 6.57, "layer_electron_affinity_eV": 5.56, "layer_magnetic_order": "none", "layer_thickness_between_outermost_nuclei_Å": 2.82, "layer_strain_when_freed_percent": {"least": -0.6, "greatest": -0.4}, "layer_spacing_in_the_crystal_Å": 5.53, "shortest_contact_between_layers_Å": 3.42}, "ground_state": {"method": "r²SCAN+rVV10", "program": "dft", "energy_above_hull_meV_per_atom": 43, "magnetic_order": "none"}, "notes_on_the_results": {"notes": ["By an estimate from runs of rigid layers, the crystal would gain 1.3 meV/Å² by sliding its layers to another stacking.", "Where the edges lie is less sure than the gap, since other valleys may come close.", "In HSE06, by the DFT code, at the same positions and without spin–orbit coupling, the layer's gap is 1.66 eV, indirect by 0.19 eV. The crystal's gap in HSE06 is 0.88 eV.", "In the DFT code's r²SCAN+rVV10, the layer's gap is 1.01 eV with spin–orbit coupling and 1.01 eV without.", "The remaining notes are on the crystal's structure and ground state.", "The crystal's relaxation moved far from the starting structure.", "In r²SCAN+rVV10, a gap as narrow as this crystal's is often half the real one, or less."]}, "run_times": {"this_property": ["r²SCAN+rVV10 single point, 11 runs (6 atoms): from 8 s (28 k-points, cell with vacuum) to 18 s (315 k-points) on 4 vCPUs (AMD EPYC), summing to 2.1 min.", "r²SCAN+rVV10 single point (6 atoms, 315 k-points): 10 s on 16 vCPUs (AMD EPYC).", "r²SCAN+rVV10 relaxation in a fixed cell, 4 runs (6 atoms, 45 k-points, cell with vacuum, 4 steps): 5 to 11 s each on 16 vCPUs (AMD EPYC), summing to 30 s.", "r²SCAN+rVV10 single point with band energies, 2 runs (6 atoms, bands at 67 k-points, cell with vacuum): 8 s (24 k-points) and 15 s (28 k-points) on 16 vCPUs (AMD EPYC).", "r²SCAN+rVV10 single point with band energies, 2 runs (6 atoms, bands at 35 k-points, cell with vacuum): 16 s (28 k-points) and 16 s (24 k-points) on 4 vCPUs (AMD EPYC).", "HSE06 single point with band energies (6 atoms, 70 k-points, bands at 8 k-points): 26 s on 32 vCPUs (AMD EPYC).", "HSE06 single point with band energies (6 atoms, 128 k-points, bands at 4 k-points): 16 s on 16 vCPUs (AMD EPYC).", "HSE06 single point (6 atoms, 128 k-points): 44 s on 16 vCPUs (AMD EPYC).", "r²SCAN+rVV10+SOC single point with band energies (6 atoms, 18 k-points, bands at 14 k-points): 11 s on 16 vCPUs (AMD EPYC).", "Together these used 60 vCPU-minutes."]}}